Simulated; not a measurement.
{"material": "HfO2 with Be on 3.12% of the cation sites and compensating vacancies on 1.56% of the O sites, as a (111) film at +2% biaxial strain", "series": ["HfO2 with 1 X on cation sites and 1 anion vacancy, in a cell of 32 formula units, as a (111) film at +2% strain: the element X changes", "Fluorite oxides with 1 Be on cation sites and 1 anion vacancy, in a cell of 32 formula units, as a (111) film at +2% strain: the host changes", "HfO2 with 1 Be on cation sites and 1 anion vacancy, in a cell of 32 formula units, as a (111) film: the strain changes"], "method": "Plane-wave PAW DFT in our DFT code, with static nuclei, in a neutral periodic cell of 32 formula units, Hf31BeO63. Structures were searched with the learned potential PET-MAD, which also proposed the steps, and relaxed on r²SCAN+rVV10's forces at the k-point (¼, ¼, ¼). Values in r²SCAN, PBEsol and LDA are each relaxed again in that functional, on its own lattice, and HSE06's are single points on the r²SCAN+rVV10 structures. Energies, gaps and charges are taken on four k-points that include Γ, after a search for lower electronic states, which also tries spin in the main method, and in the others if the gap is narrow. A gap is between the last filled and the first empty level there, a defect's included. The smooth cutoff is centred at 570 eV, or 510 eV in HSE06. The film is a bulk cell with no surfaces, whose plane is held at this strain from the same composition's stress-free polar phase (positive is tensile). It can stretch and shear out of that plane. The polar phase's long axis is a, its polar and spacer layers alternate along b, and its polar axis is c. Space groups are those of the pure oxides. The starting state was tested for a plateau by relaxing its atoms further, towards 0.001 eV/Å, and then its cell if they moved, and any fall of over 0.5 meV per formula unit was kept. The reversed states and any minimum on a route weren't tested so. The cations are in one fixed quasi-random arrangement. Coordinations are Hoppe's effective ones, with their weighted bond lengths. The dopants' and vacancies' sites aren't searched again in the reversed state, so it can differ in energy. Uniform reversal is a climbing elastic band on which the rows of anions along c are held in step, as is the ions' net shift along a and b. The atoms are otherwise free. A barrier is its top over the starting state. That top wasn't tested for a second unstable direction, so a lower way may lie beside it. The polarisation is half the charge that a reversal moves along c, by Berry phases. Those phases, and the images' and the reversed state's energies, are at (¼, ¼, ¼). The steepest slope is the field along c at which the band's own path would run downhill throughout. Nothing is relaxed in a field, so it only estimates the intrinsic coercive field. Real films switch by nuclei and moving walls, at lower fields. The free path holds no atoms, and its barrier depends on the cell's size. It was searched with PET-MAD, on which its way between the saddles rests. The other methods have only the saddle that is highest in the main one.", "known_errors": ["The checks against measurements give mean differences, for r²SCAN+rVV10 unless another method is named. Our marks were set beforehand. A value's is in brackets, and changes between compositions or stresses have to be within 50% of their size, with 80% going the right way.", "The polarisation by the tetragonal route, against spontaneous ones inferred from Y-doped HfO2 films: 12% off on 3 values (mark 20%). This met our marks.", "That polarisation, against √3 times the remanent one of (111) HfO2 films with Ce, Y or Zr: 2.1 times as large on 5 values (mark 20%); the changes are 46% off; 2 of 2 go the right way. This missed our marks. A remanent value counts only the part of a film that is polar and switches.", "The steepest slope of a uniform reversal's energy against its polarisation, on the route where it's least, against the coercive fields along c of (111) HfO2 films with Ce, Y or Zr: 7.7 times as large on 5 values (mark 50%). This missed our marks. Films switch by nuclei and moving walls.", "Barriers have no measured values. Other dopants weren't checked, nor the effects of vacancies or strain.", "VASP's r²SCAN+rVV10 differs by 4% on 22 barriers (of 74 meV per formula unit on average).", "In undoped crystals, on 24 barriers (of 106 meV per formula unit on average), the differences from the RPA are 5% for r²SCAN+rVV10, 7% for r²SCAN, 5% for PBEsol, 9% for LDA and 12% for HSE06.", "The free path is searched twice, the second time harder, and the lower sound one is kept. ", "Our DFT code warns that the Berry phases' mesh is coarse, but 2×2×4 k-points changed 15 polarisations by 0.3% at most.", "Another quasi-random arrangement of the dopants changed 48 uniform barriers by 11% on average, and 37 meV per formula unit at most."], "starting_state": {"r²SCAN+rVV10": {"a_b_c_A": [5.28, 5.077, 5.06], "angles_deg": [91.5, 91.5, 91.3], "volume_per_cation_site_A3": 33.87, "by_element": {"Be": {"coordination": 3.0, "bond_A": 1.562, "bader_charge_e": 1.76}, "Hf": {"coordination": 6.5, "bond_A": 2.132, "bader_charge_e": 2.73}, "O": {"coordination": 3.2, "bond_A": 2.108, "bader_charge_e": -1.37}}, "mean_anion_shifts_from_fluorite_A": {"tetragonal_along_a": 0.362, "polar_along_c": 0.231, "antipolar_along_c": 0.26}, "mean_stress_in_the_plane_GPa": 5.5}, "gap_eV": {"r²SCAN+rVV10": 4.5, "HSE06": 5.69}}, "uniform_reversal": {"by the tetragonal structure": {"motion": "The threefold oxygens go back through their fluorite sites, and the same layers end polar.", "barrier_meV_per_formula_unit": {"r²SCAN+rVV10": 53.3, "r²SCAN": 52.3, "PBEsol": 48.4, "LDA": 48.8, "HSE06": 55.0}, "polarisation_uC_per_cm2": {"r²SCAN+rVV10": 43.9, "r²SCAN": 41.5, "PBEsol": 44.4, "LDA": 47.3}, "reversed_state's_energy_meV_per_formula_unit": {"r²SCAN+rVV10": 14.5, "r²SCAN": 15.8, "PBEsol": 13.6, "LDA": 12.8}, "no_field": "In r²SCAN+rVV10, r²SCAN, PBEsol and LDA the band takes another way, or is too irregular for one.", "r²SCAN+rVV10": {"tetragonal_minimum": "a distorted one, in which only 37% of the Hf and Zr that could have eight bonds keep them", "polarisation_normal_to_the_film_uC_per_cm2": 25.1, "anions'_mean_travel_against_the_cations_A": 0.488, "effective_charge_of_an_anion_over_that_travel_e": -1.93, "images": {"charge_switched_uC_per_cm2": [0.0, 5.5, 11.4, 17.1, 22.0, 28.8, 36.2, 40.1, 45.8, 58.3, 64.1, 71.1, 78.9, 87.2, 87.9], "energy_meV_per_formula_unit": [0.0, 18.8, 27.5, 29.5, 26.5, 22.4, 30.9, 44.9, 53.3, 51.3, 43.7, 32.0, 31.9, 14.5], "largest_force_left_eV_per_A": 0.08}}, "top": {"r²SCAN+rVV10": {"a_b_c_A": [5.237, 5.085, 5.066], "angles_deg": [91.3, 91.9, 91.7], "volume_per_cation_site_A3": 33.69, "by_element": {"Be": {"coordination": 3.9, "bond_A": 1.694, "bader_charge_e": 1.77}, "Hf": {"coordination": 6.1, "bond_A": 2.118, "bader_charge_e": 2.73}, "O": {"coordination": 3.0, "bond_A": 2.098, "bader_charge_e": -1.37}}, "mean_anion_shifts_from_fluorite_A": {"tetragonal_along_a": 0.327, "polar_along_c": -0.08, "antipolar_along_c": -0.099}, "mean_stress_in_the_plane_GPa": 3.7}, "gap_eV": {"r²SCAN+rVV10": 4.64, "HSE06": 5.84}}}, "with the layers changing roles": {"motion": "The spacer layers turn polar as the polar ones turn into spacers. Halfway is the Pbcn structure, or the tetragonal one where the antipolar shift vanishes.", "barrier_meV_per_formula_unit": {"r²SCAN+rVV10": 75.6, "r²SCAN": 45.5, "PBEsol": 72.4, "HSE06": 38.0}, "HSE06_along_the_band": {"about": "The r²SCAN+rVV10 top is image 6, where the start is 0. HSE06 was run on each inner image whose r²SCAN+rVV10 energy over the start is positive and exceeds 80% of HSE06's at that top, and its highest counts as its top. Its own path wasn't relaxed.", "energy_by_image_meV_per_formula_unit": {"2": 20.2, "3": 30.4, "4": 30.3, "5": 26.1, "6": 38.0, "7": 25.3, "8": 30.0, "9": 34.8, "10": 22.4}}, "another_way": "In r²SCAN+rVV10 this band keeps an antipolar shift halfway, as the Pbcn structure does. A second band to the same state, begun by the tetragonal structure, has a barrier of 51.3 meV per formula unit. So this route's other values aren't for the lowest way to that state.", "polarisation_uC_per_cm2": {"r²SCAN+rVV10": 41.4, "r²SCAN": 39.0, "PBEsol": 41.7, "LDA": 44.7}, "reversed_state's_energy_meV_per_formula_unit": {"r²SCAN+rVV10": 0.7, "r²SCAN": 2.2, "PBEsol": 0.2, "LDA": -1.8}, "no_field": "In r²SCAN+rVV10, r²SCAN, PBEsol and LDA the band takes another way, or is too irregular for one.", "antipolar_shift_near_halfway_A": {"r²SCAN+rVV10": 0.33, "r²SCAN": 0.36, "PBEsol": 0.33, "LDA": 0.05}, "r²SCAN+rVV10": {"anions'_mean_travel_against_the_cations_A": 0.448, "effective_charge_of_an_anion_over_that_travel_e": -1.98, "images": {"charge_switched_uC_per_cm2": [0.0, 5.2, 12.5, 20.6, 27.6, 35.5, 39.1, 38.6, 47.0, 57.4, 67.4, 75.9, 82.7], "energy_meV_per_formula_unit": [0.0, 9.1, 31.8, 51.2, 58.9, 62.2, 75.6, 65.0, 65.0, 58.1, 34.7, 9.8, 0.7], "largest_force_left_eV_per_A": 0.07}}, "top": {"r²SCAN+rVV10": {"a_b_c_A": [5.516, 4.991, 5.176], "angles_deg": [91.1, 87.6, 89.5], "volume_per_cation_site_A3": 35.58, "by_element": {"Be": {"coordination": 2.1, "bond_A": 1.568, "bader_charge_e": 1.77}, "Hf": {"coordination": 5.7, "bond_A": 2.082, "bader_charge_e": 2.74}, "O": {"coordination": 2.8, "bond_A": 2.067, "bader_charge_e": -1.37}}, "mean_anion_shifts_from_fluorite_A": {"tetragonal_along_a": 0.514, "polar_along_c": 0.021, "antipolar_along_c": 0.33}, "mean_stress_in_the_plane_GPa": 1.3}, "gap_eV": {"r²SCAN+rVV10": 4.35, "HSE06": 5.56}}}, "across the cation planes": {"motion": "The threefold oxygens go on through a plane of cations, by the Pbcm structure. That moves charge the opposite way to the other two routes.", "barrier_meV_per_formula_unit": {"r²SCAN+rVV10": 198.4, "r²SCAN": 213.8, "PBEsol": 194.2, "LDA": 189.9, "HSE06": 227.3}, "polarisation_uC_per_cm2": {"r²SCAN+rVV10": 75.7, "r²SCAN": 77.3, "PBEsol": 75.6, "LDA": 74.9}, "steepest_slope_as_a_field_there_and_back_MV_per_cm": {"r²SCAN+rVV10": [19.7, 18.2], "r²SCAN": [20.6, 20.0], "PBEsol": [19.7, 18.4], "LDA": [20.3, 19.6]}, "reversed_state's_energy_meV_per_formula_unit": {"r²SCAN+rVV10": 20.9, "r²SCAN": 22.8, "PBEsol": 18.9, "LDA": 17.4}, "r²SCAN+rVV10": {"polarisation_normal_to_the_film_uC_per_cm2": 43.3, "anions'_mean_travel_against_the_cations_A": 0.796, "effective_charge_of_an_anion_over_that_travel_e": -2.04, "images": {"charge_switched_uC_per_cm2": [0.0, 7.8, 20.1, 36.7, 55.2, 74.9, 102.2, 122.4, 137.8, 145.5, 151.4], "energy_meV_per_formula_unit": [0.0, 10.8, 54.1, 120.9, 177.1, 197.9, 169.6, 117.9, 62.4, 40.8, 20.9], "largest_force_left_eV_per_A": 0.04}}, "top": {"r²SCAN+rVV10": {"a_b_c_A": [5.337, 5.01, 4.982], "angles_deg": [93.2, 91.6, 91.3], "volume_per_cation_site_A3": 33.23, "by_element": {"Be": {"coordination": 2.8, "bond_A": 1.551, "bader_charge_e": 1.75}, "Hf": {"coordination": 6.2, "bond_A": 2.128, "bader_charge_e": 2.72}, "O": {"coordination": 3.0, "bond_A": 2.096, "bader_charge_e": -1.36}}, "mean_anion_shifts_from_fluorite_A": {"tetragonal_along_a": 0.373, "polar_along_c": 0.601, "antipolar_along_c": 0.635}, "mean_stress_in_the_plane_GPa": 8.0}, "gap_eV": {"r²SCAN+rVV10": 3.78, "HSE06": 4.94}}}}, "easiest_uniform_route": {"r²SCAN+rVV10": "with the layers changing roles or by the tetragonal structure (within 2 meV)", "r²SCAN": "with the layers changing roles", "note": "r²SCAN+rVV10 counts the second band with the layers changing roles. The other methods have only the first bands."}, "lowest_free_path_found": {"search": "PET-MAD relaxed 14 paths, towards 3 reversed states. The one that was kept, by its r²SCAN+rVV10 top, began as the route by the tetragonal structure, taken as a moving front. It has 3 high summits in PET-MAD, of which r²SCAN+rVV10 refined 1. No path began from the second, lower band with the layers changing roles, which might have led to a lower one.", "barrier_meV_per_formula_unit": {"r²SCAN+rVV10": 37.9, "r²SCAN": 36.0, "PBEsol": 33.2, "LDA": 34.4, "HSE06": 38.9}, "r²SCAN+rVV10": {"barrier_eV_per_cell": 1.21, "barrier_over_the_lowest_uniform_one": 0.74, "rows_of_oxygen_at_the_top": {"under a fifth of the way": 0, "on their way": 6, "over four fifths of the way": 2}}, "top": {"r²SCAN+rVV10": {"a_b_c_A": [5.253, 5.079, 5.066], "angles_deg": [91.4, 91.7, 91.5], "volume_per_cation_site_A3": 33.74, "by_element": {"Be": {"coordination": 3.8, "bond_A": 1.674, "bader_charge_e": 1.77}, "Hf": {"coordination": 6.2, "bond_A": 2.117, "bader_charge_e": 2.73}, "O": {"coordination": 3.0, "bond_A": 2.097, "bader_charge_e": -1.37}}, "mean_anion_shifts_from_fluorite_A": {"tetragonal_along_a": 0.34, "polar_along_c": -0.099, "antipolar_along_c": -0.12}, "mean_stress_in_the_plane_GPa": 3.5}, "gap_eV": {"r²SCAN+rVV10": 4.77, "HSE06": 5.96}}}, "changes": {"from": "HfO2 with Be on 3.12% of the cation sites and compensating vacancies on 1.56% of the O sites, as a (111) film at 0% biaxial strain", "the barrier to uniform reversal by the tetragonal structure, in meV per formula unit": {"r²SCAN+rVV10": -5.9, "HSE06": 0.1, "methods_agree_on_the_sign": "too close to tell"}, "the barrier to uniform reversal with the layers changing roles, in meV per formula unit": {"r²SCAN+rVV10": -18.1, "r²SCAN": -28.1, "HSE06": -25.5, "methods_agree_on_the_sign": "yes among these, but there is no value in LDA", "note": "The other case's record lists a doubt on this."}, "the barrier to uniform reversal across the cation planes, in meV per formula unit": {"r²SCAN+rVV10": 22.9, "HSE06": 24.2, "methods_agree_on_the_sign": "yes"}, "the barrier on the lowest free path found, in meV per formula unit": {"r²SCAN+rVV10": -10.3, "HSE06": -6.2, "methods_agree_on_the_sign": "yes"}, "the polarisation that reverses by the tetragonal structure, in μC/cm²": {"r²SCAN": -6.7, "PBEsol": -6.2, "LDA": -5.9, "methods_agree_on_the_sign": "yes"}, "the polarisation that reverses across the cation planes, in μC/cm²": {"r²SCAN+rVV10": 5.5, "r²SCAN": 5.8, "PBEsol": 5.5, "LDA": 5.2, "methods_agree_on_the_sign": "yes"}}, "r²SCAN+rVV10_structure_at_the_top_by_the_tetragonal_structure": {"cell_A": [[10.473, -0.098, -0.138], [-0.2, 10.168, -0.138], [-0.2, -0.098, 10.13]], "fractional_positions": {"Be": "0.0556 0.9541 0.9649", "Hf": "0.9919 0.9982 0.5284; 0.0184 0.2609 0.2791; 0.0110 0.2367 0.7833; 0.9936 0.4992 0.0227; 0.9851 0.5128 0.5284; 0.0062 0.7709 0.2545; 0.0053 0.7474 0.7834; 0.2557 0.0015 0.2650; 0.2571 0.9996 0.7736; 0.2448 0.2361 0.0245; 0.2339 0.2437 0.5284; 0.2580 0.4958 0.2614; 0.2485 0.4963 0.7719; 0.2478 0.7423 0.0275; 0.2277 0.7462 0.5223; 0.5048 0.0027 0.0230; 0.4915 0.0058 0.5284; 0.4988 0.2584 0.2774; 0.5016 0.2558 0.7668; 0.4981 0.5026 0.0234; 0.4866 0.5100 0.5295; 0.4916 0.7560 0.2786; 0.5020 0.7495 0.7728; 0.7500 0.9837 0.2699; 0.7620 0.0040 0.7741; 0.7320 0.2477 0.0059; 0.7401 0.2397 0.5124; 0.7644 0.4889 0.2631; 0.7590 0.5048 0.7635; 0.7394 0.7427 0.0239; 0.7322 0.7431 0.5213", "O": "0.1533 0.1454 0.1716; 0.0894 0.1337 0.4155; 0.1453 0.1224 0.6617; 0.1054 0.1015 0.9126; 0.1077 0.3858 0.1354; 0.1637 0.3707 0.3833; 0.0856 0.3680 0.6341; 0.1621 0.3529 0.8832; 0.1520 0.6398 0.1645; 0.0756 0.6464 0.4115; 0.1406 0.6219 0.6571; 0.1027 0.6173 0.9084; 0.0987 0.8863 0.1159; 0.1538 0.8807 0.3815; 0.0870 0.8668 0.6371; 0.1668 0.8595 0.8829; 0.4078 0.1227 0.1461; 0.3443 0.1436 0.3935; 0.3915 0.1324 0.6449; 0.3552 0.1314 0.8981; 0.3542 0.3747 0.1357; 0.4109 0.3985 0.3781; 0.3392 0.3863 0.6347; 0.4102 0.3871 0.8793; 0.3986 0.6235 0.1455; 0.3334 0.6404 0.3927; 0.3867 0.6341 0.6467; 0.3497 0.6294 0.8975; 0.3508 0.8782 0.1396; 0.4038 0.8952 0.3825; 0.3365 0.8883 0.6314; 0.4141 0.8858 0.8830; 0.6755 0.1008 0.1247; 0.5948 0.1178 0.3892; 0.6491 0.1148 0.6400; 0.5983 0.1213 0.8857; 0.5964 0.3543 0.1220; 0.6635 0.3595 0.3689; 0.5832 0.3578 0.6164; 0.6591 0.3709 0.8697; 0.6538 0.6045 0.1378; 0.5804 0.6260 0.3978; 0.6397 0.6166 0.6450; 0.5983 0.6220 0.8926; 0.5933 0.8571 0.1299; 0.6509 0.8629 0.3807; 0.5822 0.8601 0.6268; 0.6684 0.8666 0.8794; 0.8482 0.1441 0.3586; 0.8970 0.1416 0.6336; 0.8529 0.1515 0.8871; 0.8608 0.3521 0.1249; 0.9210 0.4016 0.3674; 0.8270 0.3997 0.6072; 0.9164 0.4004 0.8599; 0.9024 0.6153 0.1528; 0.8272 0.6212 0.4036; 0.8893 0.6409 0.6513; 0.8534 0.6390 0.8988; 0.8462 0.8657 0.1446; 0.9044 0.8896 0.3810; 0.8331 0.8949 0.6235; 0.9294 0.9026 0.8766"}}, "notes_on_the_results": {"doubts": ["In LDA the band with the layers changing roles settled on another way than in r²SCAN+rVV10, so its top (42.4 meV per formula unit) isn't counted as this route's barrier."]}, "run_times": ["tighter r²SCAN+rVV10 relaxations of the phases in our DFT code, 7 runs (95 atoms): 65 to 641 s each on 8 vCPUs (AMD EPYC 9755, Intel Xeon, Intel Xeon Platinum 8375C).", "one route's r²SCAN+rVV10 relaxations and elastic bands in our DFT code, with starts and steps from PET-MAD, 3 runs (95 atoms): 1,111 to 1,730 s each on 4 vCPUs (AMD EPYC).", "one route's r²SCAN+rVV10 relaxations and elastic bands in our DFT code, with starts and steps from PET-MAD (95 atoms): 583 s on 16 vCPUs (AMD EPYC).", "a search for paths with PET-MAD, and its r²SCAN+rVV10 saddles in our DFT code (95 atoms): 1,101 s on 8 vCPUs (AMD EPYC).", "a search for paths with PET-MAD, and its r²SCAN+rVV10 saddles in our DFT code (95 atoms): 2,805 s on 16 vCPUs (AMD EPYC 9755).", "r²SCAN+rVV10 single points in our DFT code, with a search for lower electronic states and Bader charges (95 atoms): 3,221 s on 8 vCPUs (AMD EPYC 9755).", "the phases, bands and saddle relaxed again in r²SCAN, in our DFT code, with steps from PET-MAD (95 atoms): 3,619 s on 8 vCPUs (AMD EPYC 9755).", "tighter r²SCAN relaxations of the phases in our DFT code (95 atoms): 440 s on 8 vCPUs (AMD EPYC 9755).", "r²SCAN single points in our DFT code, with a search for lower electronic states (95 atoms): 1,199 s on 8 vCPUs (AMD EPYC 9755).", "the phases, bands and saddle relaxed again in PBEsol, in our DFT code, with steps from PET-MAD (95 atoms): 1,894 s on 8 vCPUs (AMD EPYC 9755).", "tighter PBEsol relaxations of the phases in our DFT code (95 atoms): 391 s on 8 vCPUs (AMD EPYC 9755).", "PBEsol single points in our DFT code, with a search for lower electronic states (95 atoms): 395 s on 8 vCPUs (AMD EPYC 9755).", "the phases, bands and saddle relaxed again in LDA, in our DFT code, with steps from PET-MAD (95 atoms): 3,856 s on 8 vCPUs (AMD EPYC 9755).", "tighter LDA relaxations of the phases in our DFT code (95 atoms): 232 s on 8 vCPUs (AMD EPYC 9755).", "LDA single points in our DFT code, with a search for lower electronic states (95 atoms): 238 s on 8 vCPUs (AMD EPYC 9755).", "HSE06 single points in our DFT code, with a search for lower electronic states, 2 runs (95 atoms): 92 to 104 s each on one H100.", "r²SCAN+rVV10 single points in our DFT code, with a search for lower electronic states and Berry phases (95 atoms): 1,824 s on 8 vCPUs (AMD EPYC).", "r²SCAN single points in our DFT code, with a search for lower electronic states and Berry phases (95 atoms): 3,123 s on 8 vCPUs (AMD EPYC 9755).", "PBEsol single points in our DFT code, with a search for lower electronic states and Berry phases (95 atoms): 899 s on 8 vCPUs (AMD EPYC 9755).", "LDA single points in our DFT code, with a search for lower electronic states and Berry phases (95 atoms): 1,064 s on 8 vCPUs (AMD EPYC 9755).", "one route's r²SCAN+rVV10 relaxations and elastic bands in our DFT code, with starts and steps from PET-MAD (95 atoms): 929 s on 8 vCPUs (AMD EPYC 9755).", "r²SCAN+rVV10 single points in our DFT code, with a search for lower electronic states (95 atoms): 232 s on 8 vCPUs (AMD EPYC 9755)."]}